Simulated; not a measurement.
{"material": "amorphous Al₀.₈Zr₀.₂O₁.₆ on 4H-SiC", "family": "amorphous insulators on GaN and silicon carbide", "design": {"channel": "4H-SiC", "host": "Al", "guest": "Zr", "share": 0.2, "nitrogen": 0}, "what": "one periodic stack of amorphous Al₀.₈Zr₀.₂O₁.₆ and 4H-SiC(0001), with two interfaces", "formula": "Al32Zr8C120H24O76Si120", "method": "Quenched from the melt with the learned potential PET-MAD, and partly relaxed in r²SCAN with the channel's inner planes held. The barriers use this stack's line-up, HSE06 edges for the channel, and dielectric-dependent PBE0 edges for the vibrating glass. The channel is two mirrored halves, whose backs are capped with hydrogen and face each other across a gap.", "check_against_measurements": {"summary": "Barriers for holes were compared with 18 photoemission values from three groups, mostly of simple oxides on GaN. A change of insulator within one group's values was 0.63 eV off, against 1.03 eV for predicting no change, but among the metal oxides alone it was hardly better than predicting no change. Barriers for electrons failed the same check (1.6 eV off, no better than no change), and oxynitrides, the interface's own dipole and the other properties are unchecked.", "properties": {"barrier for holes": {"bar": "missed, with an error in a change of 0.63 eV, where 0.5 was allowed and predicting no change gives 1.03", "least_change_taken_as_resolved": "0.65 eV"}}, "failed": {"barrier for electrons": "an error in a change of 1.63 eV, against a bar of 0.50 and 1.60 for predicting no change"}}, "caveats": ["The hybrid's gaps of these glasses can miss those of real films by about 2 eV either way. Silica's is 9.9 eV against a measured 8.9 (Afanas'ev and Stesmans, 2000), and MgO's barriers on GaN are 2.3 eV for holes and 0.1 for electrons, against a measured 1.2 and 2.8 (Supardan and colleagues, 2019)."], "caution": "Some of these results are doubtful; see the notes after them.", "against_photoemission": "This very pair wasn't compared. In the check's Al₂O₃ on 4H-SiC, the insulator's conduction edge over the channel's valence edge is 0.82 eV below one group's measured value, and the barrier for holes is 0.71 eV above one group's measured value. This design may miss by another amount.", "quench_ps": 13.8, "barriers_ev": {"electrons": 1.29, "holes": 2.495}, "r2scan_gap_at_one_k_point_ev": 2.575, "largest_force_left_ev_angstrom": 0.062, "structure_from_learned_potential": {"lattice_angstrom": [[9.228, 5.328, 0.0], [-9.228, 5.328, 0.0], [0.0, 0.0, 44.838]], "sites_fractional": [["Si", 0.0023, 0.503, 0.6098], ["Si", 0.1692, 0.8355, 0.6099], ["Si", 0.0034, 0.0035, 0.6111], ["Si", 0.1751, 0.3373, 0.613], ["Si", 0.3388, 0.6696, 0.6102], ["Si", 0.3303, 0.165, 0.611], ["Si", 0.5017, 0.5011, 0.6106], ["Si", 0.666, 0.8338, 0.611], ["Si", 0.5012, 0.0087, 0.6118], ["Si", 0.6712, 0.3366, 0.6109], ["Si", 0.8354, 0.6719, 0.6106], ["Si", 0.8333, 0.1718, 0.6137], ["C", 0.1706, 0.6678, 0.5968], ["C", 0.3336, 0.0022, 0.5965], ["C", 0.1676, 0.1691, 0.597], ["C", 0.3371, 0.5035, 0.5966], ["C", 0.502, 0.8391, 0.5978], ["C", 0.5005, 0.333, 0.5981], ["C", 0.6679, 0.6684, 0.5968], ["C", 0.8341, 0.0029, 0.5989], ["C", 0.6696, 0.1704, 0.5971], ["C", 0.8364, 0.5046, 0.5966], ["C", 0.0018, 0.8363, 0.5969], ["C", 0.0038, 0.3353, 0.599], ["Si", 0.1674, 0.6665, 0.5546], ["Si", 0.3335, 0.0007, 0.5548], ["Si", 0.1667, 0.1671, 0.5551], ["Si", 0.3336, 0.5004, 0.5549], ["Si", 0.5004, 0.8345, 0.5552], ["Si", 0.4998, 0.3329, 0.5553], ["Si", 0.6668, 0.6668, 0.5548], ["Si", 0.8333, 0.0008, 0.5557], ["Si", 0.6673, 0.1672, 0.5552], ["Si", 0.8337, 0.5006, 0.5547], ["Si", 0.0002, 0.8339, 0.5549], ["Si", 0.0006, 0.3332, 0.5558], ["C", 0.1667, 0.5, 0.5411], ["C", 0.3333, 0.8333, 0.5411], ["C", 0.1667, 1.0, 0.5411], ["C", 0.3333, 0.3333, 0.5411], ["C", 0.5, 0.6667, 0.5411], ["C", 0.5, 0.1667, 0.5411], ["C", 0.6667, 0.5, 0.5411], ["C", 0.8333, 0.8333, 0.5411], ["C", 0.6667, 1.0, 0.5411], ["C", 0.8333, 0.3333, 0.5411], ["C", 0.0, 0.6667, 0.5411], ["C", 0.0, 0.1667, 0.5411], ["Si", 0.1667, 0.5, 0.4989], ["Si", 0.3333, 0.8333, 0.4989], ["Si", 0.1667, 1.0, 0.4989], ["Si", 0.3333, 0.3333, 0.4989], ["Si", 0.5, 0.6667, 0.4989], ["Si", 0.5, 0.1667, 0.4989], ["Si", 0.6667, 0.5, 0.4989], ["Si", 0.8333, 0.8333, 0.4989], ["Si", 0.6667, 1.0, 0.4989], ["Si", 0.8333, 0.3333, 0.4989], ["Si", 0.0, 0.6667, 0.4989], ["Si", 0.0, 0.1667, 0.4989], ["C", 0.1667, 0.6667, 0.4848], ["C", 0.3333, 0.0, 0.4848], ["C", 0.1667, 0.1667, 0.4848], ["C", 0.3333, 0.5, 0.4848], ["C", 0.5, 0.8333, 0.4848], ["C", 0.5, 0.3333, 0.4848], ["C", 0.6667, 0.6667, 0.4848], ["C", 0.8333, 0.0, 0.4848], ["C", 0.6667, 0.1667, 0.4848], ["C", 0.8333, 0.5, 0.4848], ["C", 0.0, 0.8333, 0.4848], ["C", 0.0, 0.3333, 0.4848], ["Si", 0.1667, 0.6667, 0.4427], ["Si", 0.3333, 0.0, 0.4427], ["Si", 0.1667, 0.1667, 0.4427], ["Si", 0.3333, 0.5, 0.4427], ["Si", 0.5, 0.8333, 0.4427], ["Si", 0.5, 0.3333, 0.4427], ["Si", 0.6667, 0.6667, 0.4427], ["Si", 0.8333, 0.0, 0.4427], ["Si", 0.6667, 0.1667, 0.4427], ["Si", 0.8333, 0.5, 0.4427], ["Si", 0.0, 0.8333, 0.4427], ["Si", 0.0, 0.3333, 0.4427], ["C", 1.0, 0.5, 0.4288], ["C", 0.1667, 0.8333, 0.4288], ["C", 0.0, 0.0, 0.4288], ["C", 0.1667, 0.3333, 0.4288], ["C", 0.3333, 0.6667, 0.4288], ["C", 0.3333, 0.1667, 0.4288], ["C", 0.5, 0.5, 0.4288], ["C", 0.6667, 0.8333, 0.4288], ["C", 0.5, 1.0, 0.4288], ["C", 0.6667, 0.3333, 0.4288], ["C", 0.8333, 0.6667, 0.4288], ["C", 0.8333, 0.1667, 0.4288], ["Si", 1.0, 0.5, 0.3866], ["Si", 0.1667, 0.8333, 0.3866], ["Si", 0.0, 0.0, 0.3866], ["Si", 0.1667, 0.3333, 0.3866], ["Si", 0.3333, 0.6667, 0.3866], ["Si", 0.3333, 0.1667, 0.3866], ["Si", 0.5, 0.5, 0.3866], ["Si", 0.6667, 0.8333, 0.3866], ["Si", 0.5, 1.0, 0.3866], ["Si", 0.6667, 0.3333, 0.3866], ["Si", 0.8333, 0.6667, 0.3866], ["Si", 0.8333, 0.1667, 0.3866], ["C", 0.1667, 0.6667, 0.3725], ["C", 0.3333, 0.0, 0.3725], ["C", 0.1667, 0.1667, 0.3725], ["C", 0.3333, 0.5, 0.3725], ["C", 0.5, 0.8333, 0.3725], ["C", 0.5, 0.3333, 0.3725], ["C", 0.6667, 0.6667, 0.3725], ["C", 0.8333, 0.0, 0.3725], ["C", 0.6667, 0.1667, 0.3725], ["C", 0.8333, 0.5, 0.3725], ["C", 0.0, 0.8333, 0.3725], ["C", 0.0, 0.3333, 0.3725], ["H", 0.1667, 0.6667, 0.3486], ["H", 0.3333, 0.0, 0.3486], ["H", 0.1667, 0.1667, 0.3486], ["H", 0.3333, 0.5, 0.3486], ["H", 0.5, 0.8333, 0.3486], ["H", 0.5, 0.3333, 0.3486], ["H", 0.6667, 0.6667, 0.3486], ["H", 0.8333, 0.0, 0.3486], ["H", 0.6667, 0.1667, 0.3486], ["H", 0.8333, 0.5, 0.3486], ["H", 0.0, 0.8333, 0.3486], ["H", 0.0, 0.3333, 0.3486], ["Si", 0.9995, 0.5025, 0.0002], ["Si", 0.1724, 0.8348, 0.9982], ["Si", 0.0064, 0.0039, 0.0006], ["Si", 0.165, 0.3307, 0.9991], ["Si", 0.3316, 0.6675, 0.9968], ["Si", 0.3323, 0.1671, 0.9985], ["Si", 0.5031, 0.502, 0.9977], ["Si", 0.6711, 0.8353, 0.0007], ["Si", 0.5036, 0.0035, 0.0016], ["Si", 0.6669, 0.3361, 0.0006], ["Si", 0.8363, 0.6682, 0.0005], ["Si", 0.8311, 0.1675, 0.0015], ["C", 0.1675, 0.6667, 0.0132], ["C", 0.3354, 0.0019, 0.0135], ["C", 0.1686, 0.1681, 0.0146], ["C", 0.3338, 0.5019, 0.0115], ["C", 0.5009, 0.8324, 0.013], ["C", 0.4992, 0.3344, 0.0131], ["C", 0.6683, 0.6682, 0.0138], ["C", 0.8365, 0.0026, 0.0141], ["C", 0.6671, 0.1688, 0.0153], ["C", 0.8346, 0.5022, 0.0145], ["C", 0.0051, 0.8356, 0.0135], ["C", 0.9993, 0.3348, 0.0134], ["Si", 0.1668, 0.6666, 0.0556], ["Si", 0.3333, 0.0005, 0.0558], ["Si", 0.1672, 0.1669, 0.0562], ["Si", 0.3335, 0.5007, 0.0549], ["Si", 0.4996, 0.8322, 0.0558], ["Si", 0.4994, 0.3335, 0.0555], ["Si", 0.6665, 0.6667, 0.056], ["Si", 0.834, 0.0005, 0.0564], ["Si", 0.6665, 0.1671, 0.0568], ["Si", 0.8338, 0.5006, 0.0564], ["Si", 0.0015, 0.8338, 0.0559], ["Si", 0.0, 0.3337, 0.056], ["C", 0.1667, 0.5, 0.0701], ["C", 0.3333, 0.8333, 0.0701], ["C", 0.1667, 1.0, 0.0701], ["C", 0.3333, 0.3333, 0.0701], ["C", 0.5, 0.6667, 0.0701], ["C", 0.5, 0.1667, 0.0701], ["C", 0.6667, 0.5, 0.0701], ["C", 0.8333, 0.8333, 0.0701], ["C", 0.6667, 1.0, 0.0701], ["C", 0.8333, 0.3333, 0.0701], ["C", 0.0, 0.6667, 0.0701], ["C", 0.0, 0.1667, 0.0701], ["Si", 0.1667, 0.5, 0.1123], ["Si", 0.3333, 0.8333, 0.1123], ["Si", 0.1667, 1.0, 0.1123], ["Si", 0.3333, 0.3333, 0.1123], ["Si", 0.5, 0.6667, 0.1123], ["Si", 0.5, 0.1667, 0.1123], ["Si", 0.6667, 0.5, 0.1123], ["Si", 0.8333, 0.8333, 0.1123], ["Si", 0.6667, 1.0, 0.1123], ["Si", 0.8333, 0.3333, 0.1123], ["Si", 0.0, 0.6667, 0.1123], ["Si", 0.0, 0.1667, 0.1123], ["C", 0.1667, 0.6667, 0.1264], ["C", 0.3333, 0.0, 0.1264], ["C", 0.1667, 0.1667, 0.1264], ["C", 0.3333, 0.5, 0.1264], ["C", 0.5, 0.8333, 0.1264], ["C", 0.5, 0.3333, 0.1264], ["C", 0.6667, 0.6667, 0.1264], ["C", 0.8333, 0.0, 0.1264], ["C", 0.6667, 0.1667, 0.1264], ["C", 0.8333, 0.5, 0.1264], ["C", 0.0, 0.8333, 0.1264], ["C", 0.0, 0.3333, 0.1264], ["Si", 0.1667, 0.6667, 0.1685], ["Si", 0.3333, 0.0, 0.1685], ["Si", 0.1667, 0.1667, 0.1685], ["Si", 0.3333, 0.5, 0.1685], ["Si", 0.5, 0.8333, 0.1685], ["Si", 0.5, 0.3333, 0.1685], ["Si", 0.6667, 0.6667, 0.1685], ["Si", 0.8333, 0.0, 0.1685], ["Si", 0.6667, 0.1667, 0.1685], ["Si", 0.8333, 0.5, 0.1685], ["Si", 0.0, 0.8333, 0.1685], ["Si", 0.0, 0.3333, 0.1685], ["C", 1.0, 0.5, 0.1824], ["C", 0.1667, 0.8333, 0.1824], ["C", 0.0, 0.0, 0.1824], ["C", 0.1667, 0.3333, 0.1824], ["C", 0.3333, 0.6667, 0.1824], ["C", 0.3333, 0.1667, 0.1824], ["C", 0.5, 0.5, 0.1824], ["C", 0.6667, 0.8333, 0.1824], ["C", 0.5, 1.0, 0.1824], ["C", 0.6667, 0.3333, 0.1824], ["C", 0.8333, 0.6667, 0.1824], ["C", 0.8333, 0.1667, 0.1824], ["Si", 1.0, 0.5, 0.2246], ["Si", 0.1667, 0.8333, 0.2246], ["Si", 0.0, 0.0, 0.2246], ["Si", 0.1667, 0.3333, 0.2246], ["Si", 0.3333, 0.6667, 0.2246], ["Si", 0.3333, 0.1667, 0.2246], ["Si", 0.5, 0.5, 0.2246], ["Si", 0.6667, 0.8333, 0.2246], ["Si", 0.5, 1.0, 0.2246], ["Si", 0.6667, 0.3333, 0.2246], ["Si", 0.8333, 0.6667, 0.2246], ["Si", 0.8333, 0.1667, 0.2246], ["C", 0.1667, 0.6667, 0.2387], ["C", 0.3333, 0.0, 0.2387], ["C", 0.1667, 0.1667, 0.2387], ["C", 0.3333, 0.5, 0.2387], ["C", 0.5, 0.8333, 0.2387], ["C", 0.5, 0.3333, 0.2387], ["C", 0.6667, 0.6667, 0.2387], ["C", 0.8333, 0.0, 0.2387], ["C", 0.6667, 0.1667, 0.2387], ["C", 0.8333, 0.5, 0.2387], ["C", 0.0, 0.8333, 0.2387], ["C", 0.0, 0.3333, 0.2387], ["H", 0.1667, 0.6667, 0.2625], ["H", 0.3333, 0.0, 0.2625], ["H", 0.1667, 0.1667, 0.2625], ["H", 0.3333, 0.5, 0.2625], ["H", 0.5, 0.8333, 0.2625], ["H", 0.5, 0.3333, 0.2625], ["H", 0.6667, 0.6667, 0.2625], ["H", 0.8333, 0.0, 0.2625], ["H", 0.6667, 0.1667, 0.2625], ["H", 0.8333, 0.5, 0.2625], ["H", 0.0, 0.8333, 0.2625], ["H", 0.0, 0.3333, 0.2625], ["O", 0.229, 0.5508, 0.8947], ["Al", 0.3408, 0.3441, 0.6745], ["Al", 0.5542, 0.8253, 0.7829], ["Zr", 0.986, 0.5425, 0.7356], ["Al", 0.8357, 0.514, 0.6624], ["O", 0.4989, 0.0303, 0.6473], ["O", 0.0151, 0.8855, 0.6969], ["O", 0.0049, 0.3554, 0.9158], ["O", 0.3182, 0.3505, 0.9176], ["O", 0.2371, 0.193, 0.8209], ["O", 0.2054, 0.3438, 0.6482], ["Al", 0.2103, 0.8468, 0.7163], ["O", 0.1648, 0.7269, 0.8521], ["O", 0.9467, 0.3251, 0.7111], ["Zr", 0.9555, 0.6293, 0.8415], ["Al", 0.53, 0.7932, 0.8895], ["Al", 0.829, 0.0889, 0.7866], ["O", 0.3854, 0.512, 0.6963], ["O", 0.5399, 0.2715, 0.8115], ["Zr", 0.0618, 0.2295, 0.726], ["O", 0.298, 0.9943, 0.7957], ["O", 0.6996, 0.858, 0.9628], ["O", 0.6344, 0.7267, 0.6993], ["O", 0.1488, 0.3061, 0.9637], ["O", 0.8633, 0.0521, 0.6976], ["Al", 0.4647, 0.1256, 0.6752], ["O", 0.286, 0.4776, 0.8098], ["O", 0.0043, 0.9999, 0.9632], ["O", 0.7992, 0.0494, 0.9134], ["O", 0.1679, 0.3429, 0.8615], ["O", 0.3395, 0.6705, 0.6485], ["Zr", 0.2349, 0.5647, 0.8475], ["O", 0.494, 0.5041, 0.6474], ["Al", 0.1669, 0.353, 0.901], ["O", 0.4128, 0.7779, 0.8612], ["O", 0.0068, 0.197, 0.809], ["O", 0.8572, 0.8231, 0.9107], ["O", 0.0086, 0.7089, 0.8025], ["O", 0.3709, 0.7481, 0.7967], ["O", 0.7414, 0.2834, 0.9115], ["Al", 0.8547, 0.8362, 0.9495], ["O", 0.5186, 0.5112, 0.962], ["Zr", 0.6325, 0.365, 0.7238], ["Al", 0.3135, 0.8725, 0.8705], ["Al", 0.8245, 0.3304, 0.9483], ["O", 0.4788, 0.6689, 0.7579], ["O", 0.8013, 0.6997, 0.8508], ["O", 0.8071, 0.165, 0.964], ["Al", 0.6624, 0.2836, 0.7857], ["O", 0.5746, 0.4888, 0.7405], ["O", 0.8404, 0.6818, 0.9644], ["Zr", 0.8389, 0.8698, 0.6812], ["Al", 0.9138, 0.9963, 0.8946], ["O", 0.6421, 0.9895, 0.7628], ["O", 0.2205, 0.3605, 0.7583], ["Al", 0.1782, 0.6744, 0.6618], ["O", 0.6929, 0.3549, 0.647], ["O", 0.5207, 0.8964, 0.9185], ["O", 0.5144, 0.9982, 0.9646], ["O", 0.0046, 0.5267, 0.6475], ["Al", 0.3004, 0.5643, 0.7749], ["Zr", 0.2096, 0.8025, 0.7824], ["Al", 0.7122, 0.6854, 0.8875], ["Al", 0.7616, 0.4319, 0.8904], ["O", 0.6202, 0.1294, 0.7019], ["O", 0.777, 0.2196, 0.8007], ["O", 0.4845, 0.2954, 0.6898], ["O", 0.1728, 0.8231, 0.6459], ["O", 0.8275, 0.1824, 0.6495], ["O", 0.6517, 0.8111, 0.6476], ["O", 0.6828, 0.3398, 0.9649], ["Al", 0.0832, 0.1741, 0.843], ["O", 0.9439, 0.5788, 0.8969], ["O", 0.3188, 0.1561, 0.6481], ["O", 0.6958, 0.8454, 0.8707], ["O", 0.9628, 0.9975, 0.8555], ["O", 0.1521, 0.6741, 0.6992], ["O", 0.5555, 0.1951, 0.7536], ["Al", 0.3718, 0.1315, 0.8234], ["O", 0.6504, 0.4999, 0.9011], ["O", 0.3601, 0.8895, 0.7404], ["O", 0.1897, 0.195, 0.6962], ["O", 0.8251, 0.5018, 0.7008], ["Al", 0.1895, 0.1911, 0.9422], ["O", 0.5371, 0.6439, 0.9035], ["Al", 0.5156, 0.5971, 0.7259], ["O", 0.032, 0.4775, 0.8305], ["Al", 0.4991, 0.6528, 0.6681], ["O", 0.7884, 0.4102, 0.8521], ["O", 0.1466, 0.5668, 0.7618], ["O", 0.3612, 0.0391, 0.8567], ["Al", 0.1597, 0.0327, 0.6759], ["O", 0.075, 0.7609, 0.7445], ["Al", 0.8672, 0.3107, 0.8342], ["Al", 0.6692, 0.9946, 0.9437], ["O", 0.9397, 0.1016, 0.7562], ["O", 0.8337, 0.6681, 0.6478], ["Al", 0.8522, 0.2178, 0.8972], ["O", 0.1952, 0.8332, 0.9622], ["O", 0.2546, 0.8135, 0.9087], ["O", 0.0099, 0.9969, 0.6477], ["O", 0.8662, 0.1921, 0.8603], ["Al", 0.8038, 0.1758, 0.6882], ["Al", 0.1939, 0.2949, 0.7955], ["Al", 0.362, 0.859, 0.9428], ["O", 0.0803, 0.1426, 0.908], ["Al", 0.5381, 0.0354, 0.7389], ["O", 0.3245, 0.6841, 0.9598], ["Al", 0.4961, 0.4853, 0.9241], ["Al", 0.7961, 0.8605, 0.8388], ["O", 0.9847, 0.4916, 0.9623], ["Zr", 0.1069, 0.601, 0.9217], ["O", 0.7283, 0.8985, 0.8054], ["O", 0.3121, 0.1597, 0.9625], ["O", 0.2966, 0.9992, 0.6928], ["O", 0.7996, 0.4277, 0.7599]]}, "structure_after_r2scan": {"lattice_angstrom": [[9.228, 5.328, 0.0], [-9.228, 5.328, 0.0], [0.0, 0.0, 44.838]], "sites_fractional": [["Si", 0.9993, 0.4999, 0.6099], ["Si", 0.1671, 0.8328, 0.6101], ["Si", 0.0008, 0.0, 0.6113], ["Si", 0.1722, 0.3343, 0.613], ["Si", 0.3361, 0.6668, 0.6105], ["Si", 0.3281, 0.1625, 0.6108], ["Si", 0.499, 0.498, 0.6106], ["Si", 0.6637, 0.8308, 0.6114], ["Si", 0.4991, 0.0059, 0.612], ["Si", 0.6682, 0.3334, 0.6109], ["Si", 0.833, 0.6687, 0.6109], ["Si", 0.8306, 0.1682, 0.614], ["C", 0.1681, 0.6651, 0.597], ["C", 0.3316, 0.9996, 0.5966], ["C", 0.165, 0.1662, 0.5971], ["C", 0.3348, 0.5012, 0.5968], ["C", 0.5, 0.8364, 0.5982], ["C", 0.4983, 0.3306, 0.598], ["C", 0.666, 0.6658, 0.5971], ["C", 0.8321, 0.0002, 0.5992], ["C", 0.6675, 0.1677, 0.5972], ["C", 0.8339, 0.5019, 0.5968], ["C", 0.9998, 0.8334, 0.5971], ["C", 0.0012, 0.3327, 0.5992], ["Si", 0.1672, 0.6661, 0.5547], ["Si", 0.333, 0.0002, 0.5549], ["Si", 0.1662, 0.1665, 0.5552], ["Si", 0.3333, 0.5001, 0.555], ["Si", 0.5001, 0.8341, 0.5554], ["Si", 0.4994, 0.3324, 0.5553], ["Si", 0.6665, 0.6664, 0.555], ["Si", 0.8329, 0.0002, 0.5559], ["Si", 0.6669, 0.1667, 0.5553], ["Si", 0.8333, 0.5003, 0.5548], ["Si", 0.9999, 0.8334, 0.555], ["Si", 0.0002, 0.3327, 0.5559], ["C", 0.1667, 0.5, 0.5411], ["C", 0.3333, 0.8333, 0.5411], ["C", 0.1667, 1.0, 0.5411], ["C", 0.3333, 0.3333, 0.5411], ["C", 0.5, 0.6667, 0.5411], ["C", 0.5, 0.1667, 0.5411], ["C", 0.6667, 0.5, 0.5411], ["C", 0.8333, 0.8333, 0.5411], ["C", 0.6667, 1.0, 0.5411], ["C", 0.8333, 0.3333, 0.5411], ["C", 0.0, 0.6667, 0.5411], ["C", 0.0, 0.1667, 0.5411], ["Si", 0.1667, 0.5, 0.4989], ["Si", 0.3333, 0.8333, 0.4989], ["Si", 0.1667, 1.0, 0.4989], ["Si", 0.3333, 0.3333, 0.4989], ["Si", 0.5, 0.6667, 0.4989], ["Si", 0.5, 0.1667, 0.4989], ["Si", 0.6667, 0.5, 0.4989], ["Si", 0.8333, 0.8333, 0.4989], ["Si", 0.6667, 1.0, 0.4989], ["Si", 0.8333, 0.3333, 0.4989], ["Si", 0.0, 0.6667, 0.4989], ["Si", 0.0, 0.1667, 0.4989], ["C", 0.1667, 0.6667, 0.4848], ["C", 0.3333, 0.0, 0.4848], ["C", 0.1667, 0.1667, 0.4848], ["C", 0.3333, 0.5, 0.4848], ["C", 0.5, 0.8333, 0.4848], ["C", 0.5, 0.3333, 0.4848], ["C", 0.6667, 0.6667, 0.4848], ["C", 0.8333, 0.0, 0.4848], ["C", 0.6667, 0.1667, 0.4848], ["C", 0.8333, 0.5, 0.4848], ["C", 0.0, 0.8333, 0.4848], ["C", 0.0, 0.3333, 0.4848], ["Si", 0.1667, 0.6667, 0.4427], ["Si", 0.3333, 0.0, 0.4427], ["Si", 0.1667, 0.1667, 0.4427], ["Si", 0.3333, 0.5, 0.4427], ["Si", 0.5, 0.8333, 0.4427], ["Si", 0.5, 0.3333, 0.4427], ["Si", 0.6667, 0.6667, 0.4427], ["Si", 0.8333, 0.0, 0.4427], ["Si", 0.6667, 0.1667, 0.4427], ["Si", 0.8333, 0.5, 0.4427], ["Si", 0.0, 0.8333, 0.4427], ["Si", 0.0, 0.3333, 0.4427], ["C", 1.0, 0.5, 0.4288], ["C", 0.1667, 0.8333, 0.4288], ["C", 0.0, 0.0, 0.4288], ["C", 0.1667, 0.3333, 0.4288], ["C", 0.3333, 0.6667, 0.4288], ["C", 0.3333, 0.1667, 0.4288], ["C", 0.5, 0.5, 0.4288], ["C", 0.6667, 0.8333, 0.4288], ["C", 0.5, 1.0, 0.4288], ["C", 0.6667, 0.3333, 0.4288], ["C", 0.8333, 0.6667, 0.4288], ["C", 0.8333, 0.1667, 0.4288], ["Si", 1.0, 0.5, 0.3866], ["Si", 0.1667, 0.8333, 0.3866], ["Si", 0.0, 0.0, 0.3866], ["Si", 0.1667, 0.3333, 0.3866], ["Si", 0.3333, 0.6667, 0.3866], ["Si", 0.3333, 0.1667, 0.3866], ["Si", 0.5, 0.5, 0.3866], ["Si", 0.6667, 0.8333, 0.3866], ["Si", 0.5, 1.0, 0.3866], ["Si", 0.6667, 0.3333, 0.3866], ["Si", 0.8333, 0.6667, 0.3866], ["Si", 0.8333, 0.1667, 0.3866], ["C", 0.1667, 0.6667, 0.3725], ["C", 0.3333, 0.0, 0.3725], ["C", 0.1667, 0.1667, 0.3725], ["C", 0.3333, 0.5, 0.3725], ["C", 0.5, 0.8333, 0.3725], ["C", 0.5, 0.3333, 0.3725], ["C", 0.6667, 0.6667, 0.3725], ["C", 0.8333, 0.0, 0.3725], ["C", 0.6667, 0.1667, 0.3725], ["C", 0.8333, 0.5, 0.3725], ["C", 0.0, 0.8333, 0.3725], ["C", 0.0, 0.3333, 0.3725], ["H", 0.1667, 0.6667, 0.3486], ["H", 0.3333, 0.0, 0.3486], ["H", 0.1667, 0.1667, 0.3486], ["H", 0.3333, 0.5, 0.3486], ["H", 0.5, 0.8333, 0.3486], ["H", 0.5, 0.3333, 0.3486], ["H", 0.6667, 0.6667, 0.3486], ["H", 0.8333, 0.0, 0.3486], ["H", 0.6667, 0.1667, 0.3486], ["H", 0.8333, 0.5, 0.3486], ["H", 0.0, 0.8333, 0.3486], ["H", 0.0, 0.3333, 0.3486], ["Si", 0.9975, 0.4996, 0.9999], ["Si", 0.1717, 0.8343, 0.9984], ["Si", 0.0044, 0.0017, 0.0006], ["Si", 0.164, 0.3283, 0.9991], ["Si", 0.3289, 0.6646, 0.9969], ["Si", 0.3306, 0.1652, 0.9989], ["Si", 0.5014, 0.5, 0.9982], ["Si", 0.6691, 0.833, 0.0008], ["Si", 0.5019, 0.0013, 0.0014], ["Si", 0.6631, 0.3338, 0.0011], ["Si", 0.8348, 0.6663, 0.0007], ["Si", 0.8297, 0.1652, 0.0014], ["C", 0.1651, 0.6646, 0.013], ["C", 0.3351, 0.0009, 0.0137], ["C", 0.1668, 0.166, 0.0147], ["C", 0.3322, 0.4999, 0.0116], ["C", 0.4992, 0.8304, 0.0129], ["C", 0.4969, 0.3327, 0.0135], ["C", 0.6668, 0.6664, 0.0139], ["C", 0.8348, 0.0008, 0.0141], ["C", 0.6657, 0.167, 0.0152], ["C", 0.8329, 0.4999, 0.0144], ["C", 0.0038, 0.8341, 0.0136], ["C", 0.9984, 0.3328, 0.0133], ["Si", 0.1661, 0.666, 0.0555], ["Si", 0.3334, 0.0004, 0.0558], ["Si", 0.1668, 0.1664, 0.0562], ["Si", 0.3331, 0.5002, 0.0549], ["Si", 0.4993, 0.8317, 0.0557], ["Si", 0.4989, 0.333, 0.0557], ["Si", 0.6662, 0.6664, 0.056], ["Si", 0.8338, 0.0003, 0.0563], ["Si", 0.6661, 0.1667, 0.0567], ["Si", 0.8336, 0.5003, 0.0563], ["Si", 0.0015, 0.8336, 0.0558], ["Si", 0.9998, 0.3333, 0.0559], ["C", 0.1667, 0.5, 0.0701], ["C", 0.3333, 0.8333, 0.0701], ["C", 0.1667, 1.0, 0.0701], ["C", 0.3333, 0.3333, 0.0701], ["C", 0.5, 0.6667, 0.0701], ["C", 0.5, 0.1667, 0.0701], ["C", 0.6667, 0.5, 0.0701], ["C", 0.8333, 0.8333, 0.0701], ["C", 0.6667, 1.0, 0.0701], ["C", 0.8333, 0.3333, 0.0701], ["C", 0.0, 0.6667, 0.0701], ["C", 0.0, 0.1667, 0.0701], ["Si", 0.1667, 0.5, 0.1123], ["Si", 0.3333, 0.8333, 0.1123], ["Si", 0.1667, 1.0, 0.1123], ["Si", 0.3333, 0.3333, 0.1123], ["Si", 0.5, 0.6667, 0.1123], ["Si", 0.5, 0.1667, 0.1123], ["Si", 0.6667, 0.5, 0.1123], ["Si", 0.8333, 0.8333, 0.1123], ["Si", 0.6667, 1.0, 0.1123], ["Si", 0.8333, 0.3333, 0.1123], ["Si", 0.0, 0.6667, 0.1123], ["Si", 0.0, 0.1667, 0.1123], ["C", 0.1667, 0.6667, 0.1264], ["C", 0.3333, 0.0, 0.1264], ["C", 0.1667, 0.1667, 0.1264], ["C", 0.3333, 0.5, 0.1264], ["C", 0.5, 0.8333, 0.1264], ["C", 0.5, 0.3333, 0.1264], ["C", 0.6667, 0.6667, 0.1264], ["C", 0.8333, 0.0, 0.1264], ["C", 0.6667, 0.1667, 0.1264], ["C", 0.8333, 0.5, 0.1264], ["C", 0.0, 0.8333, 0.1264], ["C", 0.0, 0.3333, 0.1264], ["Si", 0.1667, 0.6667, 0.1685], ["Si", 0.3333, 0.0, 0.1685], ["Si", 0.1667, 0.1667, 0.1685], ["Si", 0.3333, 0.5, 0.1685], ["Si", 0.5, 0.8333, 0.1685], ["Si", 0.5, 0.3333, 0.1685], ["Si", 0.6667, 0.6667, 0.1685], ["Si", 0.8333, 0.0, 0.1685], ["Si", 0.6667, 0.1667, 0.1685], ["Si", 0.8333, 0.5, 0.1685], ["Si", 0.0, 0.8333, 0.1685], ["Si", 0.0, 0.3333, 0.1685], ["C", 1.0, 0.5, 0.1824], ["C", 0.1667, 0.8333, 0.1824], ["C", 0.0, 0.0, 0.1824], ["C", 0.1667, 0.3333, 0.1824], ["C", 0.3333, 0.6667, 0.1824], ["C", 0.3333, 0.1667, 0.1824], ["C", 0.5, 0.5, 0.1824], ["C", 0.6667, 0.8333, 0.1824], ["C", 0.5, 1.0, 0.1824], ["C", 0.6667, 0.3333, 0.1824], ["C", 0.8333, 0.6667, 0.1824], ["C", 0.8333, 0.1667, 0.1824], ["Si", 1.0, 0.5, 0.2246], ["Si", 0.1667, 0.8333, 0.2246], ["Si", 0.0, 0.0, 0.2246], ["Si", 0.1667, 0.3333, 0.2246], ["Si", 0.3333, 0.6667, 0.2246], ["Si", 0.3333, 0.1667, 0.2246], ["Si", 0.5, 0.5, 0.2246], ["Si", 0.6667, 0.8333, 0.2246], ["Si", 0.5, 1.0, 0.2246], ["Si", 0.6667, 0.3333, 0.2246], ["Si", 0.8333, 0.6667, 0.2246], ["Si", 0.8333, 0.1667, 0.2246], ["C", 0.1667, 0.6667, 0.2387], ["C", 0.3333, 0.0, 0.2387], ["C", 0.1667, 0.1667, 0.2387], ["C", 0.3333, 0.5, 0.2387], ["C", 0.5, 0.8333, 0.2387], ["C", 0.5, 0.3333, 0.2387], ["C", 0.6667, 0.6667, 0.2387], ["C", 0.8333, 0.0, 0.2387], ["C", 0.6667, 0.1667, 0.2387], ["C", 0.8333, 0.5, 0.2387], ["C", 0.0, 0.8333, 0.2387], ["C", 0.0, 0.3333, 0.2387], ["H", 0.1667, 0.6667, 0.2625], ["H", 0.3333, 0.0, 0.2625], ["H", 0.1667, 0.1667, 0.2625], ["H", 0.3333, 0.5, 0.2625], ["H", 0.5, 0.8333, 0.2625], ["H", 0.5, 0.3333, 0.2625], ["H", 0.6667, 0.6667, 0.2625], ["H", 0.8333, 0.0, 0.2625], ["H", 0.6667, 0.1667, 0.2625], ["H", 0.8333, 0.5, 0.2625], ["H", 0.0, 0.8333, 0.2625], ["H", 0.0, 0.3333, 0.2625], ["O", 0.2426, 0.551, 0.8936], ["Al", 0.3342, 0.3379, 0.6742], ["Al", 0.5414, 0.8112, 0.7829], ["Zr", 0.9728, 0.5322, 0.7359], ["Al", 0.8305, 0.5069, 0.6627], ["O", 0.4956, 0.0258, 0.6475], ["O", 0.0182, 0.878, 0.6976], ["O", 0.0214, 0.3552, 0.9145], ["O", 0.3227, 0.3439, 0.9176], ["O", 0.2147, 0.1762, 0.8205], ["O", 0.2007, 0.339, 0.6483], ["Al", 0.183, 0.8405, 0.7156], ["O", 0.1612, 0.7185, 0.8511], ["O", 0.9324, 0.3081, 0.7115], ["Zr", 0.9511, 0.6153, 0.8411], ["Al", 0.5213, 0.7792, 0.8896], ["Al", 0.8109, 0.0744, 0.786], ["O", 0.3801, 0.5053, 0.6963], ["O", 0.5219, 0.2584, 0.8117], ["Zr", 0.0481, 0.2145, 0.7257], ["O", 0.2815, 0.9788, 0.7969], ["O", 0.6987, 0.8546, 0.9629], ["O", 0.6319, 0.7153, 0.6995], ["O", 0.1493, 0.3031, 0.9636], ["O", 0.8516, 0.0358, 0.6974], ["Al", 0.4576, 0.1187, 0.675], ["O", 0.2794, 0.4666, 0.8084], ["O", 0.0023, 0.9964, 0.9631], ["O", 0.8007, 0.0428, 0.9133], ["O", 0.1746, 0.3419, 0.8601], ["O", 0.3347, 0.666, 0.649], ["Zr", 0.2371, 0.562, 0.8458], ["O", 0.4907, 0.4988, 0.6475], ["Al", 0.1804, 0.3534, 0.8992], ["O", 0.4106, 0.7742, 0.8605], ["O", 0.9916, 0.1965, 0.8091], ["O", 0.8563, 0.817, 0.9107], ["O", 0.9973, 0.6933, 0.8021], ["O", 0.3588, 0.7334, 0.7968], ["O", 0.7502, 0.279, 0.9118], ["Al", 0.8531, 0.8323, 0.9495], ["O", 0.5167, 0.5076, 0.9625], ["Zr", 0.622, 0.3521, 0.7243], ["Al", 0.307, 0.864, 0.8701], ["Al", 0.8128, 0.3251, 0.9495], ["O", 0.4674, 0.6577, 0.7571], ["O", 0.7988, 0.6888, 0.8511], ["O", 0.8034, 0.1618, 0.9639], ["Al", 0.6471, 0.27, 0.7866], ["O", 0.5677, 0.4788, 0.7412], ["O", 0.839, 0.679, 0.9646], ["Zr", 0.8354, 0.8564, 0.6812], ["Al", 0.9169, 0.9898, 0.8946], ["O", 0.6242, 0.9752, 0.7627], ["O", 0.2051, 0.3467, 0.7577], ["Al", 0.1726, 0.6703, 0.6621], ["O", 0.6878, 0.3502, 0.6471], ["O", 0.5182, 0.8875, 0.9184], ["O", 0.5128, 0.9932, 0.9644], ["O", 0.0, 0.5226, 0.6476], ["Al", 0.2882, 0.5508, 0.7737], ["Zr", 0.1979, 0.7905, 0.782], ["Al", 0.7106, 0.6776, 0.8876], ["Al", 0.7629, 0.4226, 0.8897], ["O", 0.6091, 0.1174, 0.7024], ["O", 0.7597, 0.2027, 0.8014], ["O", 0.4775, 0.2888, 0.69], ["O", 0.1693, 0.8197, 0.6462], ["O", 0.8224, 0.1749, 0.6499], ["O", 0.6492, 0.8057, 0.6481], ["O", 0.6722, 0.3346, 0.9652], ["Al", 0.0637, 0.1689, 0.8435], ["O", 0.9459, 0.5669, 0.8961], ["O", 0.3146, 0.1522, 0.6481], ["O", 0.6854, 0.8288, 0.87], ["O", 0.9549, 0.9866, 0.8552], ["O", 0.1374, 0.6678, 0.6993], ["O", 0.5418, 0.1824, 0.7541], ["Al", 0.3531, 0.1197, 0.8239], ["O", 0.6537, 0.4922, 0.9015], ["O", 0.3372, 0.8807, 0.7404], ["O", 0.182, 0.1877, 0.6959], ["O", 0.8147, 0.4912, 0.7012], ["Al", 0.1896, 0.1884, 0.9421], ["O", 0.5383, 0.6362, 0.9047], ["Al", 0.5093, 0.5862, 0.7258], ["O", 0.0313, 0.4696, 0.8296], ["Al", 0.4955, 0.6464, 0.6681], ["O", 0.7875, 0.3935, 0.8517], ["O", 0.1356, 0.5567, 0.7614], ["O", 0.3482, 0.0307, 0.8573], ["Al", 0.1571, 0.0291, 0.6751], ["O", 0.0547, 0.7466, 0.7451], ["Al", 0.8726, 0.2973, 0.8328], ["Al", 0.6673, 0.9885, 0.9432], ["O", 0.9264, 0.0884, 0.7565], ["O", 0.8305, 0.6635, 0.6483], ["Al", 0.8652, 0.2159, 0.8982], ["O", 0.1979, 0.8362, 0.9625], ["O", 0.2508, 0.803, 0.9084], ["O", 0.0054, 0.9896, 0.6482], ["O", 0.8853, 0.1913, 0.8611], ["Al", 0.7915, 0.1606, 0.6882], ["Al", 0.1798, 0.283, 0.7952], ["Al", 0.358, 0.8537, 0.9428], ["O", 0.0826, 0.1381, 0.9073], ["Al", 0.5186, 0.0216, 0.7389], ["O", 0.3182, 0.678, 0.9599], ["Al", 0.5002, 0.4781, 0.9248], ["Al", 0.7887, 0.8476, 0.8386], ["O", 0.9788, 0.4832, 0.9619], ["Zr", 0.1099, 0.5881, 0.9211], ["O", 0.7166, 0.886, 0.8053], ["O", 0.311, 0.1575, 0.963], ["O", 0.2913, 0.9952, 0.693], ["O", 0.7875, 0.4127, 0.7605]]}, "definitions": "The barrier for holes is the channel's valence edge less the insulator's, and that for electrons is the insulator's conduction edge less the channel's. By our own rule, the glass's valence edge passes over one filled level for every 20 anions, which in oxides usually puts it 0.2 to 0.7 eV under the highest, and with nitrogen can put it further. Its conduction edge passes over up to as many empty levels that are spread over fewer than ten atoms.", "notes_on_the_results": {"known_limit": "Against 12 measured cases on GaN and SiC, ten of this method's conduction edges were within about 0.8 eV, as often high as low. MgO's was about 3 eV too low, and that of an oxide of Al and Ti 1.5 eV too high. So a change in the barrier for electrons between insulators was no better than predicting none. "}, "run_times": ["r²SCAN and HSE06 on the channel's crystal (8 atoms): 8 s on 16 vCPUs (Intel Xeon).", "melt, quench and vibrations of the glass with PET-MAD, 6 runs (117 atoms): 1,742 to 2,036 s each on 4 vCPUs (AMD EPYC).", "r²SCAN relaxation of the glass in the DFT code, 6 runs (117 atoms): 76 to 155 s each on 16 vCPUs (AMD EPYC).", "levels of the glass in the DFT code, once with HSE06 and twice with dielectric-dependent PBE0, 6 runs (117 atoms): 183 to 351 s each on 16 vCPUs (AMD EPYC, Intel Xeon).", "melt and quench of the insulator on the channel with PET-MAD, 10 runs (284 atoms): 899 to 1,147 s each on 16 vCPUs (AMD EPYC, Intel Xeon).", "r²SCAN relaxation of the stack in the DFT code, 10 runs (380 atoms): 129 to 370 s each on 16 vCPUs (AMD EPYC, Intel Xeon)."]}